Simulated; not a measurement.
{"formula": "Ti3Co2Ni", "space_group": "P-3m1", "property": "Bader charges", "method": {"name": "r²SCAN, with Bader's analysis of the density", "program": "our DFT code", "known_error": "In our tests on over 100 crystals, our DFT code's and VASP's mean charges of an element differed by 0.01 e in the median, and by about 0.3 e at most, in perchlorates, where our DFT code's match a calculation with all the electrons."}, "notes": ["A Bader charge is not an oxidation state: in a salt it's usually smaller, and in an alloy it also counts how the atoms share the space.", "Our own script averages the atoms' charges, and gives any maximum of the density on a bond between two like atoms of a non-metal or metalloid to those atoms.", "Electrons between the atoms, as in an electride, count as an atom's unless the density has a maximum there.", "The remaining notes are on the crystal's structure and ground state.", "r²SCAN puts the magnetic metals Cr, Fe and Co too low in energy beside many of their compounds, so one that has been made can seem unstable, most of all where that element is among its competing phases.", "r²SCAN can give a metal moments that are too large, or that the real one lacks, and can choose the wrong order."], "structure": {"cell": {"a": 4.235, "c": 10.36}, "sites": [["Ti", "2c", 0, 0, 0.2494], ["Ti", "2d", "1/3", "2/3", 0.0833], ["Ti", "2d", "1/3", "2/3", 0.583], ["Co", "1a", 0, 0, 0], ["Co", "1b", 0, 0, 0.5], ["Co", "2d", "1/3", "2/3", 0.8323], ["Ni", "2d", "1/3", "2/3", 0.3319]], "relaxed_in": "r²SCAN", "starting_structure": "a calculated one from the Alexandria database"}, "values": {"mean_charges_e": {"Ti": 1.31, "Co": -1.3, "Ni": -1.32}, "mean_basin_volumes_Å3": {"Ti": 10.0, "Co": 16.9, "Ni": 16.6}}, "ground_state": {"method": "r²SCAN", "program": "our DFT code", "energy_above_hull_meV_per_atom": 34, "magnetic_order": "ferrimagnetic"}, "repeats": [{"of": "Bader's analysis", "report": ["The program critic2 divided VASP's r²SCAN density of our DFT code's structure among the atoms by Bader's method.", "Bader charges, in e, as each element's mean: Ti +1.27, Co −1.25 and Ni −1.29."]}], "run_times": {"this_property": ["Our DFT code, r²SCAN single point with Bader charges (12 atoms, 576 k-points, spin-polarised): 37 s on 16 vCPUs (AMD EPYC)."]}}